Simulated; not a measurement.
{"formula": "CrCoRh", "space_group": "Cmcm", "property": "Bader charges", "method": {"name": "r²SCAN, with Bader's analysis of the density", "program": "our DFT code", "known_error": "In our tests on over 100 crystals, our DFT code's and VASP's mean charges of an element differed by 0.01 e in the median, and by about 0.3 e at most, in perchlorates, where our DFT code's match a calculation with all the electrons."}, "notes": ["A Bader charge is not an oxidation state: in a salt it's usually smaller, and in an alloy it also counts how the atoms share the space.", "Our own script averages the atoms' charges, and gives any maximum of the density on a bond between two like atoms of a non-metal or metalloid to those atoms.", "Electrons between the atoms, as in an electride, count as an atom's unless the density has a maximum there.", "The remaining notes are on the crystal's structure and ground state.", "r²SCAN puts the magnetic metals Cr, Fe and Co too low in energy beside many of their compounds, so one that has been made can seem unstable, most of all where that element is among its competing phases.", "r²SCAN can give a metal moments that are too large, or that the real one lacks, and can choose the wrong order.", "r²SCAN's large moments on Cr made several metals' volumes over 5% too large in our tests."], "caution": "The crystal's structure or ground state is in some doubt; see the notes after the results.", "values": {"mean_charges_e": {"Cr": 0.77, "Co": 0.06, "Rh": -0.83}, "mean_basin_volumes_Å3": {"Cr": 10.2, "Co": 11.7, "Rh": 16.3}}, "structure": {"cell": {"a": 2.69, "b": 13.497, "c": 4.209}, "sites": [["Cr", "4c", 0, 0.0586, 0.25], ["Co", "4c", 0, 0.7266, 0.25], ["Rh", "4c", 0, 0.3881, 0.25]], "relaxed_in": "r²SCAN", "starting_structure": "a calculated one from the Alexandria database"}, "ground_state": {"method": "r²SCAN", "program": "our DFT code", "energy_above_hull_meV_per_atom": 163, "magnetic_order": "antiferromagnetic"}, "notes_on_the_results": {"notes": ["The remaining notes are on the crystal's structure and ground state.", "In its magnetic order, a distortion shifts atoms by up to 0.04 Å, which is averaged out in the structure that is given."]}, "run_times": {"this_property": ["Our DFT code, r²SCAN single point with Bader charges (12 atoms, 800 k-points, spin-polarised): 73 s on 16 vCPUs (AMD EPYC)."]}}